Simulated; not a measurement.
{"formula": "Ce2SBr2", "space_group": "R-3m", "property": "Bader charges", "method": {"name": "r²SCAN+rVV10, with Bader's analysis of the density", "program": "our DFT code", "known_error": "In our tests on over 100 crystals, our DFT code's and VASP's mean charges of an element differed by 0.01 e in the median, and by about 0.3 e at most, in perchlorates, where our DFT code's match a calculation with all the electrons."}, "notes": ["A Bader charge is not an oxidation state: in a salt it's usually smaller, and in an alloy it also counts how the atoms share the space.", "Our own script averages the atoms' charges, and gives any maximum of the density on a bond between two like atoms of a non-metal or metalloid to those atoms.", "The remaining notes are on the crystal's structure and ground state.", "r²SCAN leaves the 4f electron of trivalent Ce at the Fermi level, which can make an insulator a metal. A partly filled 4f shell has several states in r²SCAN, and a calculation can end in one that is up to 0.1 eV per atom above the lowest.", "Without a U, r²SCAN+rVV10 can turn an insulating oxide or halide with moments into a metal.", "r²SCAN+rVV10 can give a metal moments that are too large, or that the real one lacks, and can choose the wrong order."], "caution": "Some of these results are doubtful; see the notes after them.", "values": {"mean_charges_e": null}, "structure": {"cell": {"a": 4.13, "c": 29.71}, "sites": [["Ce", "6c", 0, 0, 0.3856], ["S", "3a", 0, 0, 0], ["Br", "6c", 0, 0, 0.218]], "relaxed_in": "r²SCAN+rVV10", "starting_structure": "a calculated one from the Alexandria database"}, "ground_state": {"method": "r²SCAN+rVV10", "program": "our DFT code", "energy_above_hull_meV_per_atom": 0, "magnetic_order": "antiferromagnetic", "kind_of_order_is_decided_in_this_method": false}, "notes_on_the_results": {"notes": ["A run for this analysis departs from the ground state's: the energy differs by over 25 meV per atom. So one of the two isn't converged, or they are in different states. For that reason its figures, which follow, don't count as the crystal's values.", "Bader charges, in e, as each element's mean: Ce +1.56, S −1.66 and Br −0.73.", "The atoms' regions have mean volumes, in Å³, of: Ce 22.0, S 26.8 and Br 37.6.", "The remaining notes are on the crystal's structure and ground state.", "The magnetic order is undecided, since the states that were compared may fill their orbitals differently.", "An earlier run with moments ended about 41 meV per atom below the ground state that is given, in a state of the electrons that the final runs didn't find again. So the crystal's energy is probably too high by about that, and the differences between its magnetic orders are in doubt.", "In its magnetic order, a distortion strains the crystal by up to 0.3%, which is averaged out in the structure that is given."]}, "run_times": {"this_property": ["Our DFT code, r²SCAN+rVV10 single point with Bader charges (10 atoms, 288 k-points, spin-polarised): 2.8 min on 16 vCPUs (Intel Xeon)."]}}